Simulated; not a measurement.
{"formula": "La6Pt2N", "space_group": "P2_1/c", "property": "electric field gradients and quadrupole couplings", "method": {"name": "r²SCAN", "program": "dft", "known_error": "In our tests on 74 crystals, 83 quadrupole couplings of various elements lay typically 10% from the measured ones, and within 25% four times in five, though small ones can be far off."}, "notes": ["The gradients are for atoms at rest. Vzz is the tensor's principal value of largest size. A coupling is the size of eQVzz/h, for the isotope's tabulated quadrupole moment Q (Stone, IAEA, INDC(NDS)-0833, 2021). A site's number counts its element's sites in the structure's order.", "Spin–orbit coupling is left out, which can move the gradients at and beside Pt. In our tests it moved some heavy elements' by next to nothing, and Bi's in Bi₂Se₃ by over half."], "caution": "Some of these results are doubtful; see the notes after them.", "values": {"sites": {"La1": {"Vzz_1e21_V_per_m2": 13.9, "asymmetry": 0.8, "isotope": "139La", "quadrupole_coupling_size_MHz": 69.4, "highest_NQR_line_MHz": 13.9}, "La2": {"Vzz_1e21_V_per_m2": -12.5, "asymmetry": 0.52, "isotope": "139La", "quadrupole_coupling_size_MHz": 62.2, "highest_NQR_line_MHz": 13.0}, "La3": {"Vzz_1e21_V_per_m2": -14.5, "asymmetry": 0.68, "isotope": "139La", "quadrupole_coupling_size_MHz": 72.4, "highest_NQR_line_MHz": 14.8}, "Pt": {"Vzz_1e21_V_per_m2": null}, "N": {"Vzz_1e21_V_per_m2": -0.73, "asymmetry": 0.02, "Vzz_axis": "at 18° to its shortest bond (to La)", "isotope": "14N", "quadrupole_coupling_size_MHz": 0.363, "highest_NQR_line_MHz": 0.274}}}, "structure": {"cell": {"a": 6.761, "b": 7.382, "c": 12.174, "beta": 122.28}, "sites": [["La", "4e", 0.1155, 0.1917, 0.4413], ["La", "4e", 0.2509, 0.6643, 0.4362], ["La", "4e", 0.3603, 0.0357, 0.2346], ["Pt", "4e", 0.184, 0.1049, 0.7393], ["N", "2a", 0, 0, 0]], "relaxed_in": "r²SCAN", "starting_structure": "a calculated one from the Alexandria database"}, "ground_state": {"method": "r²SCAN", "program": "dft", "energy_above_hull_meV_per_atom": 18, "magnetic_order": "none"}, "notes_on_the_results": {"notes": ["In 10²¹ V/m², Vzz comes out as +24.3 (asymmetry 0.26) at Pt. That isn't given as a value, since it's what is left of large parts that cancel, on which our codes have disagreed.", "Among the atoms of N, Vzz lies along 2 different directions.", "By Löwdin's projections, N's p orbital along the axis of Vzz holds 1.37 electrons, and the two across it 1.36 each on average. These counts move charge from anions to cations, so they compare only between sites with like neighbours, and to about 0.03 electron. In our tests an imbalance of under 0.2 electron followed the gradient poorly.", "At La1, La2 and La3, a coarser mesh of k-points may change the gradient by up to a quarter, or by 0.04 × 10²¹ V/m² where it is small."]}, "run_times": {"this_property": ["r²SCAN single point with electric field gradients, 2 runs (18 atoms): 28 s (180 k-points) and 49 s (400 k-points) on 16 vCPUs (AMD EPYC).", "r²SCAN single point (18 atoms, 180 k-points): 40 s on 16 vCPUs (AMD EPYC).", "Together these used 31 vCPU-minutes."]}}